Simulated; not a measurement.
{"formula": "ErHO", "space_group": "F-43m", "property": "refractive index and optical absorption", "method": {"name": "r²SCAN by independent particles, moved to HSE06's gap, without excitons, local fields, phonons or spin–orbit coupling", "program": "our DFT code", "known_error": "We have no test with 4f electrons held in the core, and in our tests on 54 other crystals with direct gaps over 1.2 eV, it missed the refractive index measured below the gap by 3% on average."}, "notes": ["The 4f electrons of Er are held in the core, so every transition from or to them is missing, and the real crystal can absorb light below these onsets.", "Coordinates of k are in the reciprocal axes of the conventional cell.", "The remaining notes are on the crystal's structure and ground state.", "Er is calculated as trivalent, with its 4f electrons held in the core, so their moment and levels are left out. Its PAW file is pslibrary's, regenerated with an added f projector that was set by agreement with VASP.", "The gap in r²SCAN is usually too narrow, but the 4f levels that are left out, above all Pr's and Tb's, can really lie inside a wide gap, and make the real one narrower still."], "structure": {"cell": {"a": 5.199}, "sites": [["Er", "4a", 0, 0, 0], ["O", "4c", 0.25, 0.25, 0.25], ["H", "4d", 0.75, 0.75, 0.75]], "relaxed_in": "r²SCAN", "starting_structure": "a calculated one from the Open Quantum Materials Database"}, "values": {"refractive_index_at_long_wavelengths": 2.03, "electronic_permittivity": 4.12, "refractive_index_at_589_nm": 2.08, "abbe_number": 33, "onset_of_direct_absorption_at_1_per_μm_eV": 5.57, "onset_above_band_gap_eV": 0.53, "onset_of_direct_absorption_at_10_per_μm_eV": 5.57, "direct_absorption_at_589_nm_per_μm": 0, "efficiency_of_an_ideal_solar_cell_0.5_μm_thick_by_direct_absorption_percent": 0.0}, "ground_state": {"method": "r²SCAN", "program": "our DFT code", "energy_above_hull_meV_per_atom": 0, "magnetic_order_without_4f_moments": "none"}, "notes_on_the_results": {"notes": ["Every transition is moved up by 0.82 eV, which makes the least direct gap 5.57 eV, as in HSE06. The band gap in HSE06 is 5.04 eV, and without phonons nothing is absorbed between the two.", "The transition across r²SCAN's least direct gap, at a point near k = (0.51, 0.01, 0.01), is allowed: its Kane energy 2|p|²/m is 4.44 eV, as a mean over polarisations.", "Up to 13 eV, the mean ε₂, smoothed by 0.1 eV, has 5 peaks, of which the lowest in energy and the most prominent are 4.5 at 5.8 eV, 5.5 at 8.6 eV, 6.5 at 10.2 eV and 5.1 at 12.2 eV.", "The onsets share the error of HSE06's gap. In our tests on crystals other than halides to which it gave 4 to 6 eV, HSE06 missed 14 measured band gaps by 0.4 eV on average, nearly always too narrow, and 28 edges of absorption by as much, either way."]}, "run_times": {"this_property": ["Our DFT code, HSE06 single point with band energies (3 atoms, 5×5×5 k-mesh, bands at 6 k-points): 12 s on 16 vCPUs (Intel Xeon).", "Our DFT code, r²SCAN single point with independent-particle optics (3 atoms, 432 k-points, 23 bands, k·p interpolation between the k-points): 17 s on 4 vCPUs (Intel Xeon).", "Our DFT code, r²SCAN single point with independent-particle optics (3 atoms, 432 k-points, 1 k-point for the optics, 12 empty bands): 5 s on 4 vCPUs (Intel Xeon).", "Together these used 4.7 vCPU-minutes."]}}